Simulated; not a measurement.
{"formula": "Ni2HfSn", "space_group": "Fm-3m", "property": "band gap", "method": {"name": "HSE06, without phonons or spin–orbit coupling", "program": "dft", "known_error": "In our tests HSE06 closed several narrow gaps, of up to 0.3 eV, and an optical one of 0.75 eV. A zero can also be false where the real crystal has a lower symmetry."}, "notes": ["The remaining notes are on the crystal's structure and ground state.", "A real form can lie above another if it is made at high pressure or temperature. DFT can also misrank two forms, as r²SCAN puts rutile above anatase, and hcp Co above bcc."], "values": {"band_gap_eV": 0.0, "band_gap_with_spin_orbit_eV": null}, "measured": ["Measured: band gap 0 eV (Heusler, a metal, no gap)."], "structure": {"cell": {"a": 6.227}, "sites": [["Ni", "8c", 0.25, 0.25, 0.25], ["Hf", "4a", 0, 0, 0], ["Sn", "4b", 0.5, 0.5, 0.5]], "relaxed_in": "r²SCAN", "starting_structure": "a measured one from the Crystallography Open Database"}, "ground_state": {"method": "r²SCAN", "program": "dft", "energy_above_hull_meV_per_atom": 71, "band_gap_eV": 0.0, "band_gap_with_spin_orbit_eV": 0.0, "magnetic_order": "none"}, "notes_on_the_results": {"notes": ["HSE06 with spin–orbit coupling wasn't run, since so plain a metal would have no gap with it either.", "The remaining notes are on the crystal's structure and ground state.", "Another structure of this formula, one from OQMD in space group P6_3/mmc, lies 25 meV per atom below the crystal."]}, "run_times": {"this_property": ["HSE06 single point with band energies (4 atoms, 6×6×6 k-mesh, bands at 3 k-points): 31 s on 16 vCPUs (Intel Xeon)."]}}